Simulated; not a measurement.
{"formula": "Ca3MgO4", "space_group": "P4/mmm", "property": "refractive index and optical absorption", "method": {"name": "r²SCAN by independent particles, moved to HSE06's gap, without excitons, local fields, phonons or spin–orbit coupling", "program": "dft", "known_error": "In our tests on 54 crystals with direct gaps over 1.2 eV, it missed the refractive index measured below the gap by 3% on average, while Abbe numbers were about a quarter too high, and absorption near the edge was often only half the measured."}, "notes": ["The onsets rest on HSE06's gap, which is too narrow in such oxides, and leave out excitons, which lower a real edge and so take back some of that error: little of it in MgO, and more than all of it in cubic Li₂O.", "The remaining notes are on the crystal's structure and ground state.", "The gap in r²SCAN is typically 20 to 30% too narrow, by our tests."], "values": {"refractive_index_at_long_wavelengths": 1.8, "electronic_permittivity": 3.25, "refractive_index_at_589_nm": 1.83, "refractive_index_at_589_nm_by_polarisation": {"across c": 1.83, "along c": 1.82}, "birefringence_at_long_wavelengths": 0.005, "birefringence_at_589_nm": 0.005, "abbe_number": 45, "onset_of_direct_absorption_at_1_per_μm_eV": 5.87, "onset_above_band_gap_eV": 0.35, "onset_of_direct_absorption_at_10_per_μm_eV": 6.08, "direct_absorption_at_589_nm_per_μm": 0, "efficiency_of_an_ideal_solar_cell_0.5_μm_thick_by_direct_absorption_percent": 0.0}, "structure": {"cell": {"a": 3.323, "c": 9.293}, "sites": [["Ca", "1a", 0, 0, 0], ["Ca", "2h", 0.5, 0.5, 0.2602], ["Mg", "1b", 0, 0, 0.5], ["O", "1c", 0.5, 0.5, 0], ["O", "1d", 0.5, 0.5, 0.5], ["O", "2g", 0, 0, 0.2668]], "relaxed_in": "r²SCAN", "starting_structure": "a calculated one from the Alexandria database"}, "ground_state": {"method": "r²SCAN", "program": "dft", "energy_above_hull_meV_per_atom": 90, "magnetic_order": "none"}, "notes_on_the_results": {"notes": ["Every transition is moved up by 1.12 eV, which makes the least direct gap 5.51 eV, as in HSE06. That is also its band gap.", "The transition across r²SCAN's least direct gap, at Γ, is weak: its Kane energy 2|p|²/m is 0.21 eV, as a mean over polarisations (0.32 across c and 0.00 along c). That is summed over the 2 transitions within about 0.03 eV of the lowest. The first transition at that point whose mean Kane energy is 1 eV or more lies 0.36 eV higher.", "Direct absorption that is under 1 per μm, but can still matter in a thick piece, begins at the least direct gap of 5.51 eV.", "The polarisations' onsets lie close together: their spread, from where one reaches 1 per μm to where all do, is 0.05 eV.", "Up to 13 eV, the mean ε₂, smoothed, has a peak of 5.5 at 11.6 eV."]}, "run_times": {"this_property": ["HSE06 single point with band energies (8 atoms, 50 k-points, bands at 5 k-points): 9 s on 16 vCPUs (AMD EPYC).", "r²SCAN single point with independent-particle optics, 2 runs (8 atoms, 144 k-points): 8 s (1 k-point for the optics, 30 empty bands) and 57 s (39 empty bands) on 4 vCPUs (AMD EPYC).", "Together these used 6.7 vCPU-minutes."]}}